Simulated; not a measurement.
{"formula": "YZnInTe3", "space_group": "Cmcm", "property": "spin–orbit splittings at the band edges", "method": {"name": "r²SCAN with spin–orbit coupling", "program": "dft", "known_error": "In our tests on 11 semiconductors with no atom heavier than tellurium, r²SCAN's split-off energies were typically 5% under the measured ones (in Carrier and Wei, arXiv:cond-mat/0403409), while its gaps are usually too narrow, and its spin splittings have had only one test against measurement (Sakano et al., arXiv:1205.3005)."}, "notes": ["The bands, and so the gap, were made self-consistent with spin–orbit coupling, with no atom moved.", "The crystal has an inversion, which with time reversal keeps every level twofold, so no band's spins are split.", "Coordinates of k are in the reciprocal axes of the conventional cell.", "The remaining notes are on the crystal's structure and ground state.", "Without spin–orbit coupling, a narrow gap in r²SCAN+rVV10 of a compound of Sb, Te, Hg or Tl can be too wide as well as too narrow."], "structure": {"cell": {"a": 4.311, "b": 14.998, "c": 11.442}, "sites": [["Y", "4a", 0, 0, 0], ["Zn", "4c", 0, 0.4653, 0.25], ["In", "4c", 0, 0.7565, 0.25], ["Te", "4c", 0, 0.0761, 0.25], ["Te", "8f", 0, 0.3619, 0.0628]], "relaxed_in": "r²SCAN+rVV10", "starting_structure": "a calculated one from the Open Quantum Materials Database"}, "values": {"r²SCAN_gap_without_the_coupling_eV": 1.17, "r²SCAN_gap_with_the_coupling_eV": 1.08, "valence_top_at": "near k = (0, 0.58, 0)", "conduction_bottom_at": "zone-boundary point k = (0.5, 0.5, 0)", "valence_spin_splitting_meV": 0, "valence_spin_splitting_coefficient_α_eV_Å": 0, "conduction_spin_splitting_meV": 0, "conduction_spin_splitting_coefficient_α_eV_Å": 0}, "ground_state": {"method": "r²SCAN+rVV10", "program": "dft", "energy_above_hull_meV_per_atom": 37, "magnetic_order": "none"}, "notes_on_the_results": {"notes": ["Without the coupling, neither edge is a threefold level that lies clear of the other bands, so no split-off energy is given."]}, "run_times": {"this_property": ["r²SCAN single point, 2 runs (12 atoms): 9 s (24 k-points) and 16 s (120 k-points) on 4 vCPUs (AMD EPYC).", "r²SCAN single point with band energies (12 atoms, 24 k-points, bands at 57 k-points): 10 s on 16 vCPUs (AMD EPYC).", "r²SCAN single point with band energies, 2 runs (12 atoms, 24 k-points): 13 s (bands at 8 k-points) and 18 s (bands at 19 k-points) on 4 vCPUs (AMD EPYC).", "r²SCAN+SOC single point with band energies (12 atoms, 24 k-points, with a search for the band edges over many further k-points): 16 s on 16 vCPUs (AMD EPYC).", "Together these used 11 vCPU-minutes."]}}